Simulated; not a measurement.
{"formula": "BaMnSi", "space_group": "P4/nmm", "property": "magnetocrystalline anisotropy and orbital moments", "method": {"name": "r²SCAN with spin–orbit coupling, in the projected form, by second variation, summed by tetrahedra", "program": "dft", "known_error": "On 20 ferromagnetic metals in our tests, given their measured structures and orders, it had the measured easy direction for 16 and the anisotropy constant within a factor of two for 10, but another order can reverse its sign. r²SCAN has no unique form for spins that can tilt. On 60 random magnets with small cells, in the DFT code but with smearing, older PAW data and coarser k-meshes, the spin–orbit part in its multicollinear form, which we trust less, differed from the projected form's by a median of 21%, and had the other sign for 6. In the projected form, second variation came within 10% of self-consistent runs for 56 of the 58 of those that had both."}, "notes": ["These values belong to the calculated collinear order, which may well not be the real one, and another order would have others.", "In the calculated order, spins are opposed in all of the Mn–Mn pairs at 3.12 Å and in none at 4.41 Å. The real crystal's pattern can be another.", "The anisotropy is for 0 K, and includes the dipolar energy. We haven't tested the orbital moments against measurements.", "The remaining notes are on the crystal's structure and ground state.", "r²SCAN+rVV10 can give a metal moments that are too large, or that the real one lacks, and can choose the wrong order.", "r²SCAN's large moments on Mn made several metals' volumes over 5% too large in our tests."], "caution": "The crystal's structure or ground state is in some doubt; see the notes after the results.", "structure": {"origin_choice": 2, "cell": {"a": 4.41, "c": 7.863}, "sites": [["Ba", "2c", 0.25, 0.25, 0.3307], ["Mn", "2a", 0.75, 0.25, 0], ["Si", "2c", 0.25, 0.25, 0.8229]], "relaxed_in": "r²SCAN+rVV10", "starting_structure": "a calculated one from the Alexandria database"}, "values": {"anisotropy_constant_MJ_per_m3": 0.21, "anisotropy_energy_meV_per_magnetic_atom": 0.1, "easy_axis": "c", "direction_is_clear_of_the_k_point_error": true, "orbital_moments_μB": {"spins along c": {"Mn": 0.004}, "spins along a": {"Mn": 0.002}}}, "ground_state": {"method": "r²SCAN+rVV10", "program": "dft", "energy_above_hull_meV_per_atom": 0, "magnetic_order": "antiferromagnetic"}, "notes_on_the_results": {"notes": ["Spin–orbit coupling is added to the collinear state by second variation. In r²SCAN the spin moments within atomic spheres are Mn ±3.92 μB.", "The easy axis is c. Spins at right angles to it, along a, cost 0.101 meV per magnetic atom more, so K = 0.212 MJ/m³, to within about 0.020 from the k-points and how they are summed.", "In meV per magnetic atom, the energy along a less that along c is made of +0.025 from spin–orbit coupling in second variation with smearing, +0.019 from removing the smearing and +0.057 from the dipolar fields between the atoms (without a sample's shape). Half the change in each element's spin–orbit energy is Ba −0.007, Mn +0.037, Si −0.007. That splits what two elements cause together equally between them, and would add up to the first part if second order were exact. The shares leave out what removing the smearing adds, so they are at best a rough guide to which element causes the anisotropy.", "Orbital moments are means over a site's atoms, projected on orthogonalised (Löwdin) atomic orbitals, in second variation, and positive where parallel to the atom's spin.", "The dipolar part is summed over the spin density of the run without spin–orbit coupling. It leaves out each atom's field on itself, taking an atom to be all the points that lie nearest to it. With touching spheres as the atoms, it would be +0.059 meV per magnetic atom, in place of +0.057.", "In its projected form, r²SCAN sees the spin density only along the direction that is being tested, so a tilt of the spins away from that direction has no exchange field.", "The finest k-mesh has 1,152 points. The directions' energies are summed on it by tetrahedra, which have no smearing but converge more slowly with the k-mesh. The density, the spin and orbital moments and the elements' shares have a Gaussian smearing of 0.1 eV. The PAW data and the cutoff, of 528 eV, are the defaults of the DFT code.", "The remaining notes are on the crystal's structure and ground state.", "The crystal's relaxation moved far from the starting structure.", "The crystal's strongest bonds, judged by their lengths, formed layers before its relaxation, and now form a three-dimensional network."]}, "run_times": {"this_property": ["r²SCAN single point (12 atoms, 144 k-points, spin-polarised): 18 s on 4 vCPUs (Intel Xeon).", "NumPy and SciPy, dipolar sum over the spin density: 6 s on 4 vCPUs (Intel Xeon).", "r²SCAN single point with force-theorem magnetic anisotropy, continued from the converged state (12 atoms, 144 k-points, 1,152-point k-mesh for the non-self-consistent bands, spin-polarised): 3.6 min on 4 vCPUs (Intel Xeon).", "Together these used 16 vCPU-minutes."]}}